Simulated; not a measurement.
{"formula": "Ag2MgHgCl6", "space_group": "R3", "property": "spin–orbit splittings at the band edges", "method": {"name": "r²SCAN with spin–orbit coupling", "program": "dft", "known_error": "In our tests on 11 semiconductors with no atom heavier than tellurium, r²SCAN's split-off energies were typically 5% under the measured ones (in Carrier and Wei, arXiv:cond-mat/0403409), while its gaps are usually too narrow, and its spin splittings have had only one test against measurement (Sakano et al., arXiv:1205.3005)."}, "notes": ["The bands, and so the gap, were made self-consistent with spin–orbit coupling, with no atom moved.", "Coordinates of k are in the reciprocal axes of the conventional cell.", "The remaining notes are on the crystal's structure and ground state.", "r²SCAN puts Cu's and Ag's filled d levels too high, so such a compound's gap is typically 1 to 2 eV too narrow, and can close."], "structure": {"cell": {"a": 6.754, "c": 17.655}, "sites": [["Ag", "3a", 0, 0, 0], ["Ag", "3a", 0, 0, 0.49], ["Mg", "3a", 0, 0, 0.7053], ["Hg", "3a", 0, 0, 0.2107], ["Cl", "9b", 0.0019, 0.3707, 0.4456], ["Cl", "9b", 0.0456, 0.6841, 0.2824]], "relaxed_in": "r²SCAN", "starting_structure": "a calculated one from the Alexandria database"}, "values": {"r²SCAN_gap_without_the_coupling_eV": 1.73, "r²SCAN_gap_with_the_coupling_eV": 1.66, "valence_top_at": "near k = (0, 0, 0.13)", "conduction_bottom_at": "Γ", "valence_spin_splitting_meV": 7, "valence_spin_splitting_coefficient_α_eV_Å": 0.08, "conduction_spin_splitting_meV": 0, "conduction_spin_splitting_coefficient_α_eV_Å": "under 0.05"}, "ground_state": {"method": "r²SCAN", "program": "dft", "energy_above_hull_meV_per_atom": 41, "magnetic_order": "none"}, "notes_on_the_results": {"notes": ["Without the coupling, neither edge is a threefold level that lies clear of the other bands, so no split-off energy is given.", "Spins at the valence edge: the band's two branches lie 7.3 meV apart. The edge lies 0.045 Å⁻¹ from Γ, where time reversal makes them meet, and 1.6 meV higher than the band there. Near Γ they part by 2αk, with a linear coefficient α of 0.08 eV Å in every direction. The spins keep mostly to one axis, along [0 0 1]. Their component along it makes up 100% of their squared length, with each direction of k weighted by its splitting squared. But the spin–orbit field that splits the branches keeps less to one axis than the spins do, since they follow it more fully along some axes than along others. The field's share, which is the largest α² over the sum of α² along α's three principal axes, is 39%, and counts as the overall share. Rashba's pattern makes up 0% of the spins' squared length, with the same weights.", "Spins at the conduction edge: the band's two branches lie within 1 meV of each other. Near Γ they have no splitting that is linear in k, or one with a coefficient under 0.05 eV Å. The fit gives about 0.010, which is too small to be resolved here."]}, "run_times": {"this_property": ["r²SCAN+SOC single point with band energies (10 atoms, 50 k-points, with a search for the band edges over many further k-points): 44 s on 16 vCPUs (Intel Xeon)."]}}